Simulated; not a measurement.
{"formula": "Ba4CaNb3O12", "space_group": "Im-3m", "property": "magnetic moments under pressure", "method": {"name": "r²SCAN, from cells of slightly less and more volume with the shape and atoms relaxed, at 0 K", "program": "dft", "known_error": "In our tests of r²SCAN on three strongly magnetic metals, the net moment's fall with pressure was within 12% of the measured one in two of them, but three times too small in YFe₂, and in 29 crystals whose d ln m/d ln V was 1 or more, another meta-GGA found no magnetic order in half, and typically differed by a factor of two in the rest."}, "notes": ["The remaining notes are on the crystal's structure and ground state.", "Without a U, r²SCAN can turn an insulating oxide or halide with moments into a metal.", "r²SCAN can give a metal moments that are too large, or that the real one lacks, and can choose the wrong order."], "caution": "Some of these results are doubtful; see the notes after them.", "values": {"log_moment_slope_with_log_volume": null, "hydrostatic_bulk_modulus_GPa": 148}, "structure": {"cell": {"a": 8.328}, "sites": [["Ba", "8c", 0.25, 0.25, 0.25], ["Ca", "2a", 0, 0, 0], ["Nb", "6b", 0, 0.5, 0.5], ["O", "12d", 0.25, 0, 0.5], ["O", "12e", 0.2687, 0, 0]], "relaxed_in": "r²SCAN", "starting_structure": "a calculated one from the Alexandria database"}, "ground_state": {"method": "r²SCAN", "program": "dft", "energy_above_hull_meV_per_atom": 35, "magnetic_order": "ferromagnetic", "kind_of_order_is_decided_in_this_method": false}, "notes_on_the_results": {"notes": ["With 2% less and more volume (steps of 0.02 in ln V), and the shape and atoms relaxed, in the same magnetic order, the pressure changes by +3.10 and −2.83 GPa, which is a bulk modulus of 148 GPa.", "The integral of the spin density's size, which is 0.05 μB per atom, changes by −8.56% when squeezed and by +4.61% when stretched. Those make no single slope, as where the spin state changes. The squeezed side alone gives a d ln m/d ln V of 4.28 and the stretched side 2.31, and neither counts as a result.", "Its elastic constants give a hydrostatic bulk modulus of 159 GPa instead, so the modulus and any slopes are rough.", "The remaining notes are on the crystal's structure and ground state.", "The magnetic order is undecided, since the lowest states are too close to rank with confidence.", "The ground state's Fermi level lies about 0.4 eV above a gap of about 3.0 eV, with 1 electron between them for every 20 atoms. A functional without exact exchange, or a high symmetry, can spread out a carrier that the real crystal traps."]}, "run_times": {"this_property": ["r²SCAN relaxation in a fixed cell, 3 runs (20 atoms, 7×7×7 k-mesh, spin-polarised): from 11 s (2 steps) to 21 s (3 steps) on 16 vCPUs, summing to 50 s."]}}